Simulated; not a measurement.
{"formula": "Ni2CuZn", "space_group": "P4/mmm", "property": "Bader charges", "method": {"name": "r²SCAN, with Bader's analysis of the density", "program": "our DFT code", "known_error": "In our tests on over 100 crystals, our DFT code's and VASP's mean charges of an element differed by 0.01 e in the median, and by about 0.3 e at most, in perchlorates, where our DFT code's match a calculation with all the electrons."}, "notes": ["A Bader charge is not an oxidation state: in a salt it's usually smaller, and in an alloy it also counts how the atoms share the space.", "Our own script averages the atoms' charges, and gives any maximum of the density on a bond between two like atoms of a non-metal or metalloid to those atoms.", "Electrons between the atoms, as in an electride, count as an atom's unless the density has a maximum there."], "caution": "The crystal's structure or ground state is in some doubt; see the notes after the results.", "structure": {"cell": {"a": 3.978, "c": 2.829}, "sites": [["Ni", "2e", 0, 0.5, 0.5], ["Cu", "1a", 0, 0, 0], ["Zn", "1c", 0.5, 0.5, 0]], "relaxed_in": "r²SCAN", "starting_structure": "a calculated one from the Alexandria database"}, "values": {"mean_charges_e": {"Ni": -0.13, "Cu": -0.01, "Zn": 0.27}, "mean_basin_volumes_Å3": {"Ni": 11.5, "Cu": 11.0, "Zn": 10.8}}, "ground_state": {"method": "r²SCAN", "program": "our DFT code", "energy_above_hull_meV_per_atom": 28, "magnetic_order": "none"}, "notes_on_the_results": {"notes": ["The remaining notes are on the crystal's structure and ground state.", "The crystal's relaxation began in space group Cmmm with 4 atoms in the primitive cell, and ended within 0.03 Å of the higher symmetry of space group P4/mmm.", "Another structure of this formula, one from the Materials Project in space group Fm-3m, lies 6 meV per atom below the crystal."]}, "run_times": {"this_property": ["Our DFT code, r²SCAN single point with Bader charges (4 atoms, 4,608 k-points): 26 s on 4 vCPUs (Intel Xeon)."]}}